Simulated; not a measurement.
{"formula": "CeVBr6", "space_group": "C2/m", "property": "band gap", "method": {"name": "HSE06, without phonons or spin–orbit coupling", "program": "dft", "known_error": "In our tests on 44 magnetic insulators of 3d metals, HSE06 missed the measured gap, mostly an edge of absorption, by 0.7 eV on average, and was usually too wide."}, "notes": ["HSE06 can hold up moments and open a false gap in a compound that is really a metal, as many with one d electron or a mixed valence are.", "The remaining notes are on the crystal's structure and ground state.", "r²SCAN leaves the 4f electron of trivalent Ce at the Fermi level, which can make an insulator a metal. A partly filled 4f shell has several states in r²SCAN, and a calculation can end in one that is up to 0.1 eV per atom above the lowest.", "r²SCAN+U+rVV10 can choose the wrong magnetic order, or give one to a crystal that really has none."], "caution": "The crystal's structure or ground state is in some doubt; see the notes after the results.", "structure": {"cell": {"a": 6.672, "b": 11.628, "c": 6.658, "beta": 108.36}, "sites": [["Ce", "2a", 0, 0, 0], ["V", "2d", 0, 0.5, 0.5], ["Br", "4i", 0.2537, 0, 0.7397], ["Br", "8j", 0.2284, 0.3382, 0.7344]], "relaxed_in": "r²SCAN+U+rVV10 (U = 1 eV on V)", "starting_structure": "a calculated one from the Alexandria database"}, "values": {"band_gap_eV": 1.61, "gap_type": "direct", "valence_top_at": "Γ", "conduction_bottom_at": "Γ", "least_direct_gap_eV": 1.61, "sizes_of_the_largest_moments_within_atomic_spheres_μB": {"V": 1.88, "Ce": 0.98}}, "ground_state": {"method": "r²SCAN+U+rVV10", "program": "dft", "energy_above_hull_meV_per_atom": 99, "band_gap_eV": 0.28, "magnetic_order": "ferromagnetic", "kind_of_order_is_decided_in_this_method": false}, "notes_on_the_results": {"notes": ["Both edges belong to the majority spin.", "The remaining notes are on the crystal's structure and ground state.", "The magnetic order is undecided, since the lowest states are too close to rank with confidence.", "The gap depends on the order: in r²SCAN+U+rVV10 and on the same k-points, another state, with opposed spins and no net moment, has a gap that is 0.05 eV wider."]}, "run_times": {"this_property": ["HSE06 single point with band energies, 2 runs (8 atoms, 30 k-points, spin-polarised): 16 min (bands at 5 k-points) and 32 min (bands at 4 k-points) on 16 vCPUs (Intel Xeon)."]}}